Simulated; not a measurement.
{"formula": "Cs2NaPuCl6", "space_group": "Fm-3m", "property": "Bader charges", "method": {"name": "r²SCAN+U (U = 1 eV on Pu), with Bader's analysis of the density", "program": "our DFT code", "known_error": "In our tests on over 100 crystals, our DFT code's and VASP's mean charges of an element differed by 0.01 e in the median, and by about 0.3 e at most, in perchlorates, where our DFT code's match a calculation with all the electrons."}, "notes": ["A Bader charge is not an oxidation state: in a salt it's usually smaller, and in an alloy it also counts how the atoms share the space.", "Our own script averages the atoms' charges, and gives any maximum of the density on a bond between two like atoms of a non-metal or metalloid to those atoms.", "The values leave out spin–orbit coupling.", "The remaining notes are on the crystal's structure and ground state.", "With spin–orbit coupling a gap in r²SCAN+U is usually too narrow, so it needn't be nearer the real one than the gap without.", "r²SCAN+U can choose the wrong magnetic order, or give one to a crystal that really has none."], "caution": "The crystal's structure or ground state is in some doubt; see the notes after the results.", "structure": {"cell": {"a": 10.902}, "sites": [["Cs", "8c", 0.25, 0.25, 0.25], ["Na", "4a", 0, 0, 0], ["Pu", "4b", 0.5, 0.5, 0.5], ["Cl", "24e", 0.2512, 0, 0]], "relaxed_in": "r²SCAN+U (U = 1 eV on Pu)", "starting_structure": "a calculated one from the Alexandria database"}, "values": {"mean_charges_e": {"Cs": 0.89, "Na": 0.88, "Pu": 2.04, "Cl": -0.79}, "mean_basin_volumes_Å3": {"Cs": 40.7, "Na": 8.8, "Pu": 19.9, "Cl": 35.4}}, "ground_state": {"method": "r²SCAN+U", "program": "our DFT code", "energy_above_hull_meV_per_atom": 0, "magnetic_order": "ferromagnetic", "kind_of_order_is_decided_in_this_method": false}, "notes_on_the_results": {"notes": ["The remaining notes are on the crystal's structure and ground state.", "The ground state's moments on plutonium are the spins alone, without the orbital moments that spin–orbit coupling brings. The real moments on plutonium, and their order, may be quite different, or they may vanish.", "The magnetic order is undecided, since the lowest states are too close to rank with confidence. The spins lie 7.7 Å or more apart and hardly couple, so they would be paramagnetic at all but the lowest temperatures.", "An order of the f orbitals strains the crystal by up to 0.2%, which is averaged out in the structure that is given."]}, "run_times": {"this_property": ["Our DFT code, r²SCAN+U single point with Bader charges (10 atoms, 128 k-points, spin-polarised): 55 s on 4 vCPUs (Intel Xeon)."]}}